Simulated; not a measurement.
{"formula": "C12H12Cl2N2Zn", "space_group": "P2_1/m", "property": "spin–orbit splittings at the band edges", "method": {"name": "r²SCAN with spin–orbit coupling", "program": "dft", "known_error": "In our tests on 11 semiconductors with no atom heavier than tellurium, r²SCAN's split-off energies were typically 5% under the measured ones (in Carrier and Wei, arXiv:cond-mat/0403409), while its gaps are usually too narrow, and its spin splittings have had only one test against measurement (Sakano et al., arXiv:1205.3005)."}, "notes": ["The bands, and so the gap, were made self-consistent with spin–orbit coupling, with no atom moved.", "The crystal has an inversion, which with time reversal keeps every level twofold, so no band's spins are split.", "Coordinates of k are in the reciprocal axes of the conventional cell.", "The remaining notes are on the crystal's structure and ground state.", "In a crystal of molecules, the gap in r²SCAN+rVV10 was typically 35 to 45% narrower than by G₀W₀ in our tests."], "structure": {"cell": {"a": 7.424, "b": 11.218, "c": 7.893, "beta": 108.59}, "sites": [["N", "4f", 0.2176, 0.1315, 0.4341], ["H", "4f", 0.0582, 0.0006, 0.7924], ["H", "4f", 0.0738, 0.6351, 0.2526], ["H", "4f", 0.1457, 0.5165, 0.1416], ["H", "4f", 0.2887, 0.6547, 0.5553], ["H", "4f", 0.4971, 0.5621, 0.8322], ["H", "4f", 0.5212, 0.1595, 0.8524], ["Zn", "2e", 0.1009, 0.25, 0.233], ["C", "4f", 0.0848, 0.5385, 0.2471], ["C", "4f", 0.2047, 0.0123, 0.421], ["C", "4f", 0.3031, 0.5589, 0.5652], ["C", "4f", 0.327, 0.1841, 0.5857], ["C", "4f", 0.4182, 0.5063, 0.721], ["C", "4f", 0.4317, 0.117, 0.732], ["Cl", "2e", 0.2575, 0.25, 0.0373], ["Cl", "2e", 0.7885, 0.25, 0.12]], "relaxed_in": "r²SCAN+rVV10", "starting_structure": "a measured one from the Crystallography Open Database"}, "values": {"r²SCAN_gap_without_the_coupling_eV": 3.06, "r²SCAN_gap_with_the_coupling_eV": 3.06, "valence_top_at": "zone-boundary point k = (0.5, 0, −0.5)", "conduction_bottom_at": "near k = (0.17, 0, 0.33)", "valence_spin_splitting_meV": 0, "valence_spin_splitting_coefficient_α_eV_Å": 0, "conduction_spin_splitting_meV": 0, "conduction_spin_splitting_coefficient_α_eV_Å": 0}, "ground_state": {"method": "r²SCAN+rVV10", "program": "dft", "energy_above_hull_meV_per_atom": 150, "magnetic_order": "none"}, "notes_on_the_results": {"notes": ["Without the coupling, neither edge is a threefold level that lies clear of the other bands, so no split-off energy is given.", "The remaining notes are on the crystal's structure and ground state.", "Its volume ends 6% smaller than in the measured structure from which it began. The calculation leaves out thermal and zero-point expansion."]}, "run_times": {"this_property": ["r²SCAN single point, 2 runs (58 atoms): 7 s (20 k-points) and 14 s (60 k-points) on 16 vCPUs (AMD EPYC).", "r²SCAN single point with band energies, 3 runs (58 atoms, 20 k-points): from 9 s (bands at 10 k-points) to 23 s (bands at 70 k-points) on 16 vCPUs, summing to 48 s.", "r²SCAN+SOC single point with band energies (58 atoms, 20 k-points, with a search for the band edges over many further k-points): 28 s on 16 vCPUs (AMD EPYC).", "Together these used 26 vCPU-minutes."]}}